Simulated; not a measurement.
{"formula": "Ba2ScAg3Bi4", "space_group": "P-4m2", "property": "Bader charges", "method": {"name": "r²SCAN+rVV10, with Bader's analysis of the density", "program": "our DFT code", "known_error": "In our tests on over 100 crystals, our DFT code's and VASP's mean charges of an element differed by 0.01 e in the median, and by about 0.3 e at most, in perchlorates, where our DFT code's match a calculation with all the electrons."}, "notes": ["Sites are numbered by element in the order of the structure's list, and are given only where an element's atoms differ by 0.05 e or more.", "A Bader charge is not an oxidation state: in a salt it's usually smaller, and in an alloy it also counts how the atoms share the space.", "Our own script averages the atoms' charges, and gives any maximum of the density on a bond between two like atoms of a non-metal or metalloid to those atoms.", "Electrons between the atoms, as in an electride, count as an atom's unless the density has a maximum there.", "The values leave out spin–orbit coupling."], "caution": "The crystal's structure or ground state is in some doubt; see the notes after the results.", "values": {"mean_charges_e": {"Ba": 1.29, "Sc": 1.41, "Ag": -0.34, "Bi": -0.74}, "charges_of_unlike_sites_e": {"Bi1": -0.35, "Bi2": -0.37, "Bi3": -1.13}, "mean_basin_volumes_Å3": {"Ba": 29.7, "Sc": 15.3, "Ag": 24.9, "Bi": 36.7}}, "structure": {"cell": {"a": 4.963, "c": 12.024}, "sites": [["Ba", "2g", 0, 0.5, 0.2682], ["Sc", "1a", 0, 0, 0], ["Ag", "1b", 0.5, 0.5, 0], ["Ag", "2g", 0, 0.5, 0.6291], ["Bi", "1c", 0.5, 0.5, 0.5], ["Bi", "1d", 0, 0, 0.5], ["Bi", "2g", 0, 0.5, 0.8648]], "relaxed_in": "r²SCAN+rVV10", "starting_structure": "a calculated one from the Alexandria database"}, "ground_state": {"method": "r²SCAN+rVV10", "program": "our DFT code", "energy_above_hull_meV_per_atom": 85, "magnetic_order": "ferromagnetic", "kind_of_order_is_decided_in_this_method": false}, "notes_on_the_results": {"notes": ["The remaining notes are on the crystal's structure and ground state.", "The magnetic order is undecided, since the lowest states are too close to rank with confidence. DFT often gives a metal weak moments that the real one lacks, so this one's may not be real."]}, "run_times": {"this_property": ["Our DFT code, r²SCAN+rVV10 single point with Bader charges (10 atoms, 288 k-points, spin-polarised): 63 s on 16 vCPUs (AMD EPYC)."]}}